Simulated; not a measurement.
{"formula": "TiNbMoAl", "space_group": "P4mm", "property": "electric field gradients and quadrupole couplings", "method": {"name": "r²SCAN", "program": "dft", "known_error": "In our tests on 74 crystals, 83 quadrupole couplings of various elements lay typically 10% from the measured ones, and within 25% four times in five, though small ones can be far off."}, "notes": ["The gradients are for atoms at rest. Vzz is the tensor's principal value of largest size. A coupling is the size of eQVzz/h, for the isotope's tabulated quadrupole moment Q (Stone, IAEA, INDC(NDS)-0833, 2021)."], "caution": "Some of these results are doubtful; see the notes after them.", "structure": {"cell": {"a": 3.269, "c": 6.141}, "sites": [["Ti", "1a", 0, 0, 0], ["Nb", "1a", 0, 0, 0.4758], ["Mo", "1b", 0.5, 0.5, 0.234], ["Al", "1b", 0.5, 0.5, 0.7418]], "relaxed_in": "r²SCAN", "starting_structure": "a calculated one from the Alexandria database"}, "values": {"sites": {"Ti": {"Vzz_1e21_V_per_m2": -0.41, "asymmetry": 0.0, "isotope": "49Ti", "quadrupole_coupling_size_MHz": 2.45, "highest_NQR_line_MHz": 0.524}, "Nb": {"Vzz_1e21_V_per_m2": -0.97, "asymmetry": 0.0, "isotope": "93Nb", "quadrupole_coupling_size_MHz": 7.52, "highest_NQR_line_MHz": 1.25}, "Mo": {"Vzz_1e21_V_per_m2": 3.7, "asymmetry": 0.0, "isotope": "95Mo", "quadrupole_coupling_size_MHz": 1.97, "highest_NQR_line_MHz": 0.59}, "Al": {"Vzz_1e21_V_per_m2": -1.32, "asymmetry": 0.0, "Vzz_axis": "along c (towards a neighbouring Mo)", "isotope": "27Al", "quadrupole_coupling_size_MHz": 4.67, "highest_NQR_line_MHz": 1.4}}}, "ground_state": {"method": "r²SCAN", "program": "dft", "energy_above_hull_meV_per_atom": 17, "magnetic_order": "none"}, "notes_on_the_results": {"notes": ["By Löwdin's projections, Al's p orbital along the axis of Vzz holds 0.91 electrons, and the two across it 0.82 each on average. These counts move charge from anions to cations, so they compare only between sites with like neighbours, and to about 0.03 electron. In our tests an imbalance of under 0.2 electron followed the gradient poorly.", "At Ti, Nb and Mo, a coarser mesh of k-points may change the gradient by up to a quarter, or by 0.04 × 10²¹ V/m² where it is small."]}, "run_times": {"this_property": ["r²SCAN single point with electric field gradients (4 atoms, 14,976 k-points): 15 s on 16 vCPUs (AMD EPYC).", "r²SCAN single point with electric field gradients (4 atoms, 5,832 k-points): 27 s on 4 vCPUs (AMD EPYC).", "r²SCAN single point (4 atoms, 3,150 k-points): 20 s on 4 vCPUs (AMD EPYC).", "Together these used 7.1 vCPU-minutes."]}}